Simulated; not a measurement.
{"formula": "K3LaBi2Te6", "space_group": "C2/m", "property": "relaxed structure and formation energy", "method": {"name": "r²SCAN+rVV10", "program": "dft"}, "notes": ["A learned potential took the relaxation's first steps, and DFT finished it. No distortion of lower symmetry was looked for, except any that an order of spins or orbitals brings, so the crystal may be unstable against one.", "The values with spin–orbit coupling rest on a further run, with no atom moved. All the others leave it out. In our tests on four compounds of Pb, formation energies lay 0.12 eV per atom below measured enthalpies on average without the coupling, and 0.03 below with it.", "The hull is built from a list of measured and predicted phases of these elements, in the same method. Most of those were relaxed by a learned potential and then loosely by DFT, which in a few left the potential's cell as it was.", "Without spin–orbit coupling, which lowers free atoms of Tl, Pb, Bi and Po, the cohesive energy is too high.", "A label such as K1 counts that element's sites, in the structure's order.", "The formation energy is relative to bcc K, double hcp La, rhombohedral Bi and trigonal Te.", "Our list of phases has no other structure of this formula, so none was compared.", "Without spin–orbit coupling, the gap in r²SCAN+rVV10 of a compound of Pb, Bi or Po can be far wider than the real one, as it is in PbTe and Bi₂Te₃.", "With spin–orbit coupling a gap in r²SCAN+rVV10 is usually too narrow, so it needn't be nearer the real one than the gap without."], "values": {"formation_energy_eV_per_atom": -1.061, "energy_above_hull_meV_per_atom": 7, "cohesive_energy_eV_per_atom": 3.32, "band_gap_eV": 2.2, "gap_is_direct": false, "least_direct_gap_eV": 2.33, "density_g_per_cm3": 5.37, "volume_Å3_per_atom": 37.11, "magnetic_order": "none", "formation_energy_with_spin_orbit_eV_per_atom": -1.014, "band_gap_with_spin_orbit_eV": 1.42, "least_direct_gap_with_spin_orbit_eV": 1.53, "dimensions_of_bonding": 3, "is_polar": false, "nearest_neighbours_Å": {"Bi–Te": 3.16, "La–Te": 3.24, "K–Te": 3.47}, "neighbours": {"K1": "6 Te (2 at 3.47 and 4 at 3.53 Å) [KTe₆ octahedron, angles 81 to 99°]", "K2": "6 Te (2 at 3.48, 2 at 3.52 and 2 at 3.54 Å) [KTe₆ octahedron, angles 81 to 100°]", "La": "6 Te at 3.24 Å [LaTe₆ octahedron, angles 87 to 93°]", "Bi": "6 Te at 3.16 Å [BiTe₆ octahedron]", "Te1": "2 Bi at 3.16 Å, 1 La at 3.24 Å and 3 K (1 at 3.47 and 2 at 3.52 Å)", "Te2": "2 Bi at 3.16 Å, 1 La at 3.24 Å and 3 K (1 at 3.48, 1 at 3.53 and 1 at 3.54 Å)"}, "lowest_mixture_of_other_formulas": [{"formula": "KBiTe2", "space_group": "R-3m", "share_of_atoms": 0.667, "formation_energy_eV_per_atom": -0.729, "structure_is_by_analogy": true}, {"formula": "KLaTe2", "space_group": "R-3m", "share_of_atoms": 0.333, "formation_energy_eV_per_atom": -1.745, "structure_is_from": "the Materials Project"}], "energy_above_that_mixture_meV_per_atom": 7}, "structure": {"cell": {"a": 7.949, "b": 13.77, "c": 8.559, "beta": 108.06}, "sites": [["K", "2a", 0, 0, 0], ["K", "4g", 0, 0.3347, 0], ["La", "2d", 0, 0.5, 0.5], ["Bi", "4h", 0, 0.167, 0.5], ["Te", "4i", 0.2312, 0, 0.7168], ["Te", "8j", 0.243, 0.3294, 0.7171]], "relaxed_in": "r²SCAN+rVV10", "before_relaxation": {"source": "a calculated one from the Alexandria database", "space_group": "C2/m", "cell": {"a": 8.025, "b": 13.904, "c": 8.713, "beta": 107.9}, "sites": [["K", "2a", 0, 0, 0], ["K", "4g", 0, 0.333, 0], ["La", "2d", 0, 0.5, 0.5], ["Bi", "4h", 0, 0.1667, 0.5], ["Te", "4i", 0.231, 0, 0.7134], ["Te", "8j", 0.2411, 0.3298, 0.7129]]}}, "notes_on_the_results": {"notes": ["Through its 6 Te, La shares edges with 6 Bi. Through its 6 Te, Bi shares edges with 3 La and 3 Bi. That count leaves out K.", "No moments survive from a start with parallel spins.", "The band gap is indirect, from the zone-boundary point k = (0, 1, 0) to the zone-boundary point k = (0, 0, 0.5). The least direct gap lies at the zone-boundary point k = (0, 0, 0.5). Here k is in the reciprocal axes of the conventional cell."], "on_the_method": {"known_error": "On compounds with a large volume per atom in our tests, it missed measured formation enthalpies by 0.06 eV per atom and volumes by 1.7% on average. Its competing phases and elements may have used any of our builds. Put on one zero, their energies agreed within 0.13 meV per atom in nine of ten, but about one magnetic run in fifty ended in another state."}}, "run_times": {"relaxation_and_ground_state": ["The learned potential PET-MAD, first guess at the structure, which DFT may not use (12 atoms): 13 s on 4 vCPUs (Intel Xeon).", "r²SCAN+rVV10 single point, 2 runs (12 atoms): 8 s (18 k-points) and 34 s (3×3×3 k-mesh, spin-polarised) on 4 vCPUs (Intel Xeon).", "r²SCAN+rVV10 relaxation, 2 runs (12 atoms): 5 s (100 k-points, 2 steps) and 12 s (3×3×3 k-mesh, 6 steps) on 16 vCPUs.", "r²SCAN+rVV10 single point with band energies, 2 runs (12 atoms, 3×3×3 k-mesh): 18 s (bands at 67 k-points) and 25 s (bands at 76 k-points) on 16 vCPUs (Intel Xeon).", "r²SCAN+rVV10+SOC single point with band energies, 2 runs (12 atoms, 18 k-points): 19 s (with a search for the band edges over many further k-points) and 29 s (bands at 10 k-points) on 16 vCPUs (Intel Xeon).", "Together these used 32 vCPU-minutes."]}}